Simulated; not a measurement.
{"formula": "ScZn2", "space_group": "P6_3/mmc", "property": "electric field gradients and quadrupole couplings", "method": {"name": "r²SCAN", "program": "dft", "known_error": "In our tests on 74 crystals, 83 quadrupole couplings of various elements lay typically 10% from the measured ones, and within 25% four times in five, though small ones can be far off."}, "notes": ["The gradients are for atoms at rest. Vzz is the tensor's principal value of largest size. A coupling is the size of eQVzz/h, for the isotope's tabulated quadrupole moment Q (Stone, IAEA, INDC(NDS)-0833, 2021). A site's number counts its element's sites in the structure's order.", "The remaining notes are on the crystal's structure and ground state.", "A real form can lie above another if it is made at high pressure or temperature. DFT can also misrank two forms, as r²SCAN puts rutile above anatase, and hcp Co above bcc."], "caution": "Some of these results are doubtful; see the notes after them.", "values": {"sites": {"Sc": {"Vzz_1e21_V_per_m2": 0.33, "asymmetry": 0.0, "Vzz_axis": "along c (towards a neighbouring Sc)", "isotope": "45Sc", "quadrupole_coupling_size_MHz": 1.77, "highest_NQR_line_MHz": 0.379}, "Zn1": {"Vzz_1e21_V_per_m2": 1.83, "asymmetry": 0.0, "isotope": "67Zn", "quadrupole_coupling_size_MHz": 5.39, "highest_NQR_line_MHz": 1.62}, "Zn2": {"Vzz_1e21_V_per_m2": 2.52, "asymmetry": 0.21, "isotope": "67Zn", "quadrupole_coupling_size_MHz": 7.43, "highest_NQR_line_MHz": 2.21}}}, "structure": {"cell": {"a": 5.217, "c": 8.409}, "sites": [["Sc", "4f", "1/3", "2/3", 0.0617], ["Zn", "2a", 0, 0, 0], ["Zn", "6h", 0.8291, 0.6582, 0.25]], "relaxed_in": "r²SCAN", "starting_structure": "a calculated one from the Materials Project"}, "ground_state": {"method": "r²SCAN", "program": "dft", "energy_above_hull_meV_per_atom": 18, "magnetic_order": "none"}, "notes_on_the_results": {"notes": ["At Sc, a coarser mesh of k-points changes the gradient by 5%.", "At Zn1 and Zn2, a coarser mesh of k-points may change the gradient by up to a quarter, or by 0.04 × 10²¹ V/m² where it is small.", "The remaining notes are on the crystal's structure and ground state.", "The crystal lies 18 meV per atom above another structure of this formula, one built by analogy with a form of LuZn₂, in space group P6/mmm."]}, "run_times": {"this_property": ["r²SCAN single point with electric field gradients (12 atoms, 1,152 k-points): 8 s on 16 vCPUs (AMD EPYC).", "r²SCAN single point with electric field gradients (12 atoms, 600 k-points): 18 s on 4 vCPUs (AMD EPYC).", "Together these used 3.3 vCPU-minutes."]}}